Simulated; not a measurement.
{"formula": "TbWO4Br", "space_group": "P-1", "property": "electronic permittivity and Born charges", "method": {"name": "HSE06 perturbation theory, with the ions held, on the structure from r²SCAN", "program": "our DFT code", "known_error": "In our tests of HSE06 on 19 crystals without moments, the electronic permittivity was typically 2% from the measured one, and at worst 35% too low, but no tested crystal had 4f in the core."}, "notes": ["The indices and the reflectance, at normal incidence, hold well below the gap and above the vibrations, and the polarisability is by Clausius and Mossotti's relation. A single permittivity is a mean over directions, and the single index and the reflectance follow from the mean electronic permittivity. The principal indices are listed lowest first, and the birefringence is their spread.", "Tensors have x along a and y in the plane of a and b, and a Born tensor is that of the atom at its site's listed position, with a row for each direction of the field. An element's sites are numbered in the structure's order.", "The structure's stability wasn't tested in HSE06.", "The values leave out spin–orbit coupling.", "The remaining notes are on the crystal's structure and ground state.", "Tb is calculated as trivalent, with its 4f electrons held in the core, so their moment and levels are left out. Its PAW file is pslibrary's, regenerated with an added f projector that was set by agreement with VASP.", "Tb's filled 4f level can really lie above the anions' bands, and narrow the gap greatly.", "The gap in r²SCAN is usually too narrow, unless a real 4f level lies inside it.", "The ground state's values with spin–orbit coupling are our DFT code's without it, plus the changes that VASP finds in r²SCAN, since our DFT code can't add it with our PAW files that hold 4f electrons in the core."], "caution": "Some of these results are doubtful; see the notes after them.", "values": {"electronic_permittivity": 3.48, "refractive_index": 1.86, "principal_refractive_indices": [1.813, 1.87, 1.91], "birefringence": 0.097, "reflectance_below_the_gap": 0.091, "electronic_polarisability_Å3_per_formula_unit": 13.6, "electronic_permittivity_tensor": [[3.5, 0.03, 0.04], [0.03, 3.29, 0.03], [0.04, 0.03, 3.64]], "born_charges_e": [{"site": "Tb1", "mean": 4.71, "tensor": [[4.38, 0.04, -0.07], [0.07, 4.48, 0.16], [-0.03, 0, 5.28]]}, {"site": "Tb2", "mean": 4.33, "tensor": [[4.48, 0.05, 0.01], [0.22, 4.16, 0.17], [0.15, 0.05, 4.35]]}, {"site": "W1", "mean": 4.59, "tensor": [[4.9, 0.08, 0.46], [0, 4.28, 0], [0.02, 0.22, 4.6]]}, {"site": "W2", "mean": 4.76, "tensor": [[4.78, 0.08, 0.16], [0.06, 4.75, -0.05], [0.68, 0.05, 4.75]]}, {"site": "O1", "mean": -2.15, "tensor": [[-2.23, 0.66, 0.6], [0.83, -2.85, -0.52], [0.64, -0.44, -1.39]]}, {"site": "O2", "mean": -1.93, "tensor": [[-1.27, -0.48, 0.38], [-0.61, -3.3, 0.72], [0.38, 0.59, -1.23]]}, {"site": "O3", "mean": -2.25, "tensor": [[-2.34, 0.77, 0.74], [0.99, -2.96, -0.67], [0.77, -0.59, -1.45]]}, {"site": "O4", "mean": -1.86, "tensor": [[-1.07, -0.01, -0.5], [0, -0.84, -0.1], [-0.39, -0.1, -3.68]]}, {"site": "O5", "mean": -2.01, "tensor": [[-1.17, 0, 0.07], [-0.08, -0.92, -0.32], [-0.12, -0.43, -3.94]]}, {"site": "O6", "mean": -1.94, "tensor": [[-1.0, -0.58, 0.2], [-0.76, -3.61, 0.96], [0.18, 0.9, -1.2]]}, {"site": "O7", "mean": -1.91, "tensor": [[-3.58, -0.32, -0.99], [-0.45, -0.84, -0.09], [-1.19, -0.07, -1.3]]}, {"site": "O8", "mean": -2.02, "tensor": [[-3.89, -0.27, -1.2], [-0.27, -0.8, -0.16], [-1.27, -0.15, -1.36]]}, {"site": "Br1", "mean": -1.16, "tensor": [[-1.06, -0.02, -0.08], [0.03, -0.81, -0.01], [-0.01, 0.04, -1.62]]}, {"site": "Br2", "mean": -1.16, "tensor": [[-0.94, -0.01, 0.22], [-0.02, -0.75, -0.08], [0.21, -0.07, -1.81]]}]}, "structure": {"cell": {"a": 6.948, "b": 7.26, "c": 10.932, "alpha": 103.37, "beta": 108.1, "gamma": 94.36}, "sites": [["Tb", "2i", 0.1207, 0.3398, 0.2342], ["Tb", "2i", 0.1611, 0.1097, 0.7321], ["W", "2i", 0.2263, 0.8157, 0.1328], ["W", "2i", 0.2686, 0.5886, 0.6256], ["O", "2i", 0.0951, 0.011, 0.1821], ["O", "2i", 0.1386, 0.6359, 0.1982], ["O", "2i", 0.1568, 0.7838, 0.7018], ["O", "2i", 0.1571, 0.7345, 0.9579], ["O", "2i", 0.1622, 0.5046, 0.4485], ["O", "2i", 0.2264, 0.4017, 0.6975], ["O", "2i", 0.4653, 0.3472, 0.3328], ["O", "2i", 0.5053, 0.1176, 0.7952], ["Br", "2i", 0.2381, -0.0051, 0.4794], ["Br", "2i", 0.3136, 0.2816, 0.0192]], "relaxed_in": "r²SCAN", "starting_structure": "a calculated one from the Materials Project"}, "ground_state": {"method": "r²SCAN", "program": "our DFT code", "energy_above_hull_meV_per_atom": 0, "magnetic_order_without_4f_moments": "none"}, "notes_on_the_results": {"notes": ["The field's k-mesh was a little too coarse. So HSE06's response is corrected by two thirds of the change that r²SCAN shows from that mesh to a converged one, since HSE06's electronic permittivity changed by about that share in our tests. Uncorrected, the mean electronic permittivity is 3.45."]}, "run_times": {"this_property": ["Our DFT code, HSE06 single point (28 atoms, 6 k-points): 2.1 min on 16 vCPUs (Intel Xeon).", "Our DFT code, HSE06 DFPT permittivity and Born charges with their ground state (28 atoms, 6 k-points): 21 min on 16 vCPUs (Intel Xeon).", "Our DFT code, r²SCAN DFPT permittivity and Born charges with their ground state, 2 runs (28 atoms): 1.7 min (6 k-points) and 15 min (24 k-points, 288-point k-mesh for the field's response in a reduced basis) on 16 vCPUs (Intel Xeon).", "Together these used 11 vCPU-hours."]}}